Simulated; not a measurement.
{"formula": "LaAuTe2", "space_group": "P-42_1m", "property": "band gap", "method": {"name": "HSE06, without phonons or spin–orbit coupling, but for the values that name the coupling", "program": "dft", "known_error": "In our tests on 27 semiconductors to which it gave under 1 eV, HSE06 missed the measured gap by 0.2 eV on average."}, "notes": ["The change that spin–orbit coupling makes to the gap is from HSE06 made self-consistent with it.", "In our tests on 16 gaps under 4 eV, HSE06 with the coupling was 0.2 eV narrower than measured on average, and it can be 1 eV narrower in an ionic crystal."], "values": {"band_gap_eV": 0.96, "gap_type": "indirect", "valence_top_at": "A", "conduction_bottom_at": "Γ", "least_direct_gap_eV": 1.0, "least_direct_gap_at": "Γ", "band_gap_with_spin_orbit_eV": 0.76, "gap_type_with_spin_orbit": "direct, or nearly so", "least_direct_gap_with_spin_orbit_eV": 0.76}, "structure": {"cell": {"a": 7.036, "c": 5.109}, "sites": [["La", "2c", 0, 0.5, 0.1867], ["Au", "2a", 0, 0, 0], ["Te", "4e", 0.1975, 0.6975, 0.7123]], "relaxed_in": "r²SCAN+rVV10", "starting_structure": "a calculated one from the Alexandria database"}, "ground_state": {"method": "r²SCAN+rVV10", "program": "dft", "energy_above_hull_meV_per_atom": 166, "band_gap_eV": 0.57, "band_gap_with_spin_orbit_eV": 0.45, "magnetic_order": "none"}, "notes_on_the_results": {"notes": ["The coupling changes the ground state's gap by at most a third, and on average narrows its direct gaps by under a third of the least one, so the bands are taken not to be inverted by it.", "The remaining notes are on the crystal's structure and ground state.", "Another structure of this formula, one from OQMD in space group Pbcm, lies 142 meV per atom below the crystal."]}, "run_times": {"this_property": ["HSE06 single point with band energies, 2 runs (8 atoms): 18 s (54 k-points, bands at 1 k-point) and 18 s (45 k-points, bands at 2 k-points) on 16 vCPUs (AMD EPYC).", "HSE06+SOC single point with band energies (8 atoms, 45 k-points, bands at 2 k-points): 83 s on 32 vCPUs (AMD EPYC).", "Together these used 54 vCPU-minutes."]}}